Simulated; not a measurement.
{"formula": "Ti2AgIn4", "space_group": "I4/mmm", "property": "relaxed structure and formation energy", "method": {"name": "r²SCAN", "program": "dft", "known_error": "On alloys and other crystals with few anions or none in our tests, it missed measured formation enthalpies by 0.05 eV per atom and volumes by 1.5% on average. Its competing phases and elements may have used any of our builds. Put on one zero, their energies agreed within 0.13 meV per atom in nine of ten, but about one magnetic run in fifty ended in another state."}, "notes": ["A learned potential took the relaxation's first steps, and DFT finished it. No distortion of lower symmetry was looked for, except any that an order of spins or orbitals brings, so the crystal may be unstable against one.", "The hull is built from a list of measured and predicted phases of these elements, in the same method. Most of those were relaxed by a learned potential and then loosely by DFT, which in a few left the potential's cell as it was.", "In our tests the cohesive energies of 22 transition metals missed by 0.4 eV per atom on average, and a compound carries its elements' errors in proportion.", "The states at the Fermi level are averaged over about 0.1 eV.", "The formation energy is relative to ω-Ti (lower in r²SCAN than its usual form), fcc Ag and tetragonal In.", "Our list of phases has no other structure of this formula, so none was compared.", "r²SCAN can give a metal moments that are too large, or that the real one lacks, and can choose the wrong order."], "caution": "Some of these results are doubtful; see the notes after them.", "values": {"formation_energy_eV_per_atom": -0.129, "energy_above_hull_meV_per_atom": 89, "cohesive_energy_eV_per_atom": 3.25, "band_gap_eV": 0.0, "states_at_fermi_level_per_eV_per_atom": 0.37, "unenhanced_sommerfeld_coefficient_mJ_per_K2_per_mol_of_atoms": 0.86, "density_g_per_cm3": 7.22, "volume_Å3_per_atom": 21.79, "magnetic_order": "antiferromagnetic", "kind_of_order_is_decided_in_this_method": true, "net_moment_μB_per_formula_unit": 0.0, "dimensions_of_bonding": 3, "is_polar": false, "nearest_neighbours_Å": {"Ag–In": 2.93, "Ti–In": 2.93}, "neighbours": {"Ti": "8 In at 2.93 Å and 2 Ti at 3.05 Å", "Ag": "8 In at 2.93 Å [cube]", "In": "4 Ti at 2.93 Å, 2 Ag at 2.93 Å and 6 In (2 at 3.05 and 4 at 3.54 Å)"}, "shortest_distances_of_other_pairs_Å": {"Ti–Ag": 3.54}, "lowest_mixture_of_other_formulas": [{"formula": "Ti2In5", "space_group": "P4/mbm", "share_of_atoms": 0.619, "formation_energy_eV_per_atom": -0.251, "structure_is_from": "the Materials Project"}, {"formula": "TiIn", "space_group": "P4/mmm", "share_of_atoms": 0.218, "formation_energy_eV_per_atom": -0.263, "structure_is_from": "the Materials Project"}, {"formula": "Ag7In", "space_group": "Fm-3m", "share_of_atoms": 0.163, "formation_energy_eV_per_atom": -0.032, "structure_is_from": "Alexandria"}], "energy_above_that_mixture_meV_per_atom": 89}, "structure": {"cell": {"a": 7.077, "c": 6.092}, "sites": [["Ti", "4c", 0, 0.5, 0], ["Ag", "2a", 0, 0, 0], ["In", "8f", 0.25, 0.25, 0.25]], "relaxed_in": "r²SCAN", "before_relaxation": {"source": "a calculated one from the Alexandria database", "space_group": "I4/mmm", "cell": {"a": 6.967, "c": 6.331}, "sites": [["Ti", "4c", 0, 0.5, 0], ["Ag", "2a", 0, 0, 0], ["In", "8f", 0.25, 0.25, 0.25]]}}, "notes_on_the_results": {"notes": ["In a separate calculation of its elastic constants at 0 K, a strain lowered the structure's energy, so it came out mechanically unstable. These values are for it undistorted."]}, "run_times": {"relaxation_and_ground_state": ["The learned potential PET-MAD, first guess at the structure, which DFT may not use (7 atoms): 14 s on 4 vCPUs (AMD EPYC).", "r²SCAN single point, 7 runs: from 7 s (7 atoms, 4×4×4 k-mesh, spin-polarised) to 31 s (14 atoms, 108 k-points, spin-polarised, light settings) on 4 vCPUs (Intel Xeon), summing to 1.8 min.", "r²SCAN single point, 5 runs (spin-polarised): from 21 s (14 atoms, 108 k-points, light settings) to 28 s (28 atoms, 64 k-points, light settings) on 16 vCPUs, summing to 2.0 min.", "r²SCAN relaxation, 2 runs (spin-polarised): 16 s (7 atoms, 256 k-points, 7 steps) and 39 s (14 atoms, 288 k-points, 4 steps) on 16 vCPUs (Intel Xeon).", "r²SCAN single point, 3 runs (spin-polarised, light settings): from 58 s to 1.7 min (both of those: 14 atoms, 108 k-points) on 4 vCPUs (Intel Xeon), summing to 4.0 min.", "r²SCAN single point with band energies (14 atoms, 288 k-points, bands at 98 k-points, spin-polarised): 36 s on 16 vCPUs (Intel Xeon).", "Together these used 81 vCPU-minutes."]}}